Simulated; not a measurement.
{"formula": "La4YN5", "space_group": "I4", "property": "electronic permittivity and Born charges", "method": {"name": "HSE06 perturbation theory, with the ions held, on the structure from r²SCAN", "program": "dft", "known_error": "In our tests of HSE06 on 19 crystals without moments, the electronic permittivity was typically 2% from the measured one, and at worst 35% too low."}, "notes": ["The indices and the reflectance, at normal incidence, hold well below the gap and above the vibrations, and the polarisability is by Clausius and Mossotti's relation. A single permittivity is a mean over directions, and the single index and the reflectance follow from the mean electronic permittivity. The principal indices are listed lowest first, and the birefringence is their spread.", "Tensors have x along a and y in the plane of a and b, and a Born tensor is that of the atom at its site's listed position, with a row for each direction of the field. An element's sites are numbered in the structure's order.", "The structure's stability wasn't tested in HSE06."], "caution": "Some of these results are doubtful; see the notes after them.", "values": {"electronic_permittivity": 7.97, "refractive_index": 2.82, "principal_refractive_indices": [2.659, 2.901, 2.901], "birefringence": 0.242, "reflectance_below_the_gap": 0.227, "electronic_polarisability_Å3_per_formula_unit": 30.0, "electronic_permittivity_tensor": [[8.42, 0, 0], [0, 8.42, 0], [0, 0, 7.07]], "born_charges_e": [{"site": "La", "mean": 4.28, "tensor": [[4.63, 0.1, 0.02], [0.09, 4.53, -0.03], [0.02, -0.11, 3.7]]}, {"site": "Y", "mean": 3.56, "tensor": [[3.77, -0.03, 0], [0.03, 3.77, 0], [0, 0, 3.12]]}, {"site": "N1", "mean": -4.09, "tensor": [[-4.43, -0.06, 0], [0.06, -4.43, 0], [0, 0, -3.4]]}, {"site": "N2", "mean": -4.15, "tensor": [[-4.56, 0.12, -0.09], [0.08, -4.27, 0], [0.01, -0.06, -3.63]]}]}, "structure": {"cell": {"a": 8.135, "c": 5.432}, "sites": [["La", "8c", 0.1026, 0.2982, 0], ["Y", "2a", 0, 0, 0.4945], ["N", "2a", 0, 0, 0.0728], ["N", "8c", 0.0954, 0.2893, 0.5419]], "relaxed_in": "r²SCAN", "starting_structure": "a calculated one from the Alexandria database"}, "ground_state": {"method": "r²SCAN", "program": "dft", "energy_above_hull_meV_per_atom": 31, "magnetic_order": "none"}, "notes_on_the_results": {"notes": ["Those differ slightly, which adds to the error of any difference between the runs, and can by itself fail a check.", "The field's first k-mesh was too coarse, so HSE06's response is from a finer one.", "Where the gap without exact exchange is narrow or closed, as it is here, HSE06's electronic permittivity can be far off.", "The remaining notes are on the crystal's structure and ground state.", "At its size, the gap in r²SCAN is typically 20 to 40% too narrow, by our tests, and can be under half the real one."]}, "run_times": {"this_property": ["HSE06 single point (10 atoms, 45 k-points): 35 s on 16 vCPUs (AMD EPYC).", "HSE06 DFPT permittivity and Born charges with their ground state (10 atoms, 45 k-points): 12 min on 16 vCPUs (Intel Xeon).", "HSE06 DFPT permittivity and Born charges with their ground state (10 atoms, 7×7×7 k-mesh, further k-points of its own for the field's response): 3.1 min on 32 vCPUs (Intel Xeon).", "Together these used 5.0 vCPU-hours."]}}